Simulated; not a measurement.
{"formula": "V4W5Mo", "space_group": "C2/m", "property": "plasma frequency and Fermi velocity", "method": {"name": "r²SCAN", "program": "The DFT code and BoltzTraP2 26.3.1", "known_error": "In our tests on 28 metals, its plasma frequencies missed the measured ones by 13% in the median and were mostly too high, most of all in the magnets Fe and FeSn, at 1.7 and 2.6 times the measured."}, "notes": ["BoltzTraP2 interpolated the bands from 8251 irreducible k-points. The sums over the Fermi surface are at 300 K, without spin–orbit coupling. The plasma frequency is Drude's, unscreened. All electrons are taken to have one mean free path λ, which isn't calculated. Correlations that make electrons heavier are left out."], "values": {"plasma_frequency_eV": 5.95, "rms_fermi_velocity_1e5_m_per_s": 5.8, "resistivity_times_mean_free_path_1e-16_ohm_m2": 8.78, "lowest_plasma_frequency_eV": 5.6, "highest_plasma_frequency_eV": 6.29, "resistivity_times_mean_free_path_along_best_axis_1e-16_ohm_m2": 7.95, "resistivity_times_mean_free_path_along_worst_axis_1e-16_ohm_m2": 9.89}, "structure": {"cell": {"a": 12.698, "b": 4.42, "c": 5.323, "beta": 97.38}, "sites": [["V", "4i", 0.2014, 0, 0.9017], ["V", "4i", 0.4002, 0, 0.3003], ["W", "2a", 0, 0, 0], ["W", "4i", 0.2011, 0, 0.3997], ["W", "4i", 0.3988, 0, 0.8035], ["Mo", "2c", 0, 0, 0.5]], "relaxed_in": "r²SCAN", "starting_structure": "a calculated one from the Alexandria database"}, "ground_state": {"method": "r²SCAN", "program": "dft", "energy_above_hull_meV_per_atom": 18, "magnetic_order": "none"}, "notes_on_the_results": {"notes": ["The plasma frequency is 6.29 eV at 7° from c, 5.95 along b and 5.60 at 7° from the normal to the bc plane, with a root mean square of 5.95. On their own k-mesh, these sums have 0.60 states per eV and atom at the Fermi level.", "The resistivity times λ is 7.95 × 10⁻¹⁶ Ω m² at 9° from c, 8.72 along b and 9.89 at 9° from the normal to the bc plane, with a harmonic mean of 8.78."]}, "run_times": {"this_property": ["r²SCAN single point with band energies, 17 runs (10 atoms, 288 k-points): from 11 s (bands at 164 k-points) to 33 s (bands at 1,179 k-points) on 16 vCPUs (AMD EPYC), summing to 6.7 min.", "BoltzTraP2, band interpolation and Boltzmann transport, 4 runs (10 atoms): from 6 s (8 bands, 164 irreducible k-points) to 52 s (9 bands, 2,974 irreducible k-points) on 4 vCPUs (AMD EPYC), summing to 78 s.", "BoltzTraP2, band interpolation and Boltzmann transport (10 atoms, 9 bands, 8,251 irreducible k-points): 4.8 min on 32 vCPUs (AMD EPYC).", "Together these used 4.4 vCPU-hours."]}}